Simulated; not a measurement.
{"formula": "Ni5RuRh4", "space_group": "C2/m", "property": "magnetocrystalline anisotropy and orbital moments", "method": {"name": "r²SCAN with spin–orbit coupling, in the projected form, by second variation, summed by tetrahedra, without the spins' canting", "program": "dft", "known_error": "On 20 ferromagnetic metals in our tests, given their measured structures and orders, it had the measured easy direction for 16 and the anisotropy constant within a factor of two for 10, but another order can reverse its sign. r²SCAN has no unique form for spins that can tilt. On 60 random magnets with small cells, in the DFT code but with smearing, older PAW data and coarser k-meshes, the spin–orbit part in its multicollinear form, which we trust less, differed from the projected form's by a median of 21%, and had the other sign for 6."}, "notes": ["The anisotropy field is 2K/M, the magnetic hardness is √(K/μ₀M²), and the bound on the energy product is for a coercivity as large as that field.", "The anisotropy is for 0 K, and includes the dipolar energy. We haven't tested the orbital moments against measurements.", "An element's sites are numbered as they come in the structure.", "The remaining notes are on the crystal's structure and ground state.", "r²SCAN can give a metal moments that are too large, or that the real one lacks, and can choose the wrong order."], "caution": "The crystal's structure or ground state is in some doubt; see the notes after the results.", "values": {"anisotropy_constant_MJ_per_m3": 1.19, "anisotropy_energy_meV_per_magnetic_atom": 0.091, "easy_axis": "[0.04 0 1]", "hard_axis": "b", "direction_is_clear_of_the_k_point_error": true, "anisotropy_field_T": 4.2, "magnetic_hardness_parameter": 1.72, "bound_on_the_energy_product_kJ_per_m3": 101, "spin_magnetisation_T": 0.71, "orbital_moments_μB": {"spins along [0.04 0 1]": {"Ni1": 0.056, "Ni2": 0.066, "Ni3": 0.049, "Ru": 0.037, "Rh1": 0.04, "Rh2": 0.043}, "spins along [1 0 0.30]": {"Ni1": 0.052, "Ni2": 0.062, "Ni3": 0.054, "Ru": 0.037, "Rh1": 0.044, "Rh2": 0.045}}}, "structure": {"cell": {"a": 13.315, "b": 3.671, "c": 5.165, "beta": 101.89}, "sites": [["Ni", "2a", 0, 0, 0], ["Ni", "4i", 0.202, 0, 0.1005], ["Ni", "4i", 0.4009, 0, 0.7061], ["Ru", "2c", 0, 0, 0.5], ["Rh", "4i", 0.1998, 0, 0.599], ["Rh", "4i", 0.4014, 0, 0.1915]], "relaxed_in": "r²SCAN", "starting_structure": "a calculated one from the Alexandria database"}, "ground_state": {"method": "r²SCAN", "program": "dft", "energy_above_hull_meV_per_atom": 57, "magnetic_order": "ferromagnetic"}, "notes_on_the_results": {"notes": ["Spin–orbit coupling is added to the collinear state by second variation. In r²SCAN the spin moments within atomic spheres are Ni1 0.82, Ni2 0.93, Ni3 0.89, Ru 0.96, Rh1 0.61, Rh2 0.65 μB. The magnetic atoms are taken to be those of Ni1, Ni2, Ni3, Ru, Rh1 and Rh2.", "The easiest direction is [0.04 0 1]. Spins along [1 0 0.30] cost 0.091 meV per magnetic atom more, and along b, the hardest, 0.145. The barrier between the first two is K = 1.19 MJ/m³, to within about 0.03 from the k-points and how they are summed.", "In meV per magnetic atom, the energy along [1 0 0.30] less that along [0.04 0 1] is made of +0.089 from spin–orbit coupling in second variation with smearing, +0.002 from removing the smearing and +0.000 from the dipolar fields between the atoms (without a sample's shape). Half the change in each element's spin–orbit energy is Ni −0.035, Ru +0.001, Rh +0.127. That splits what two elements cause together equally between them, and would add up to the first part if second order were exact.", "Orbital moments are means over a site's atoms, projected on orthogonalised (Löwdin) atomic orbitals, in second variation, and positive where parallel to the atom's spin.", "The dipolar part is summed over the spin density of the run without spin–orbit coupling. It leaves out each atom's field on itself, taking an atom to be all the points that lie nearest to it.", "In its projected form, r²SCAN sees the spin density only along the direction that is being tested, so a tilt of the spins away from that direction has no exchange field. Symmetry lets the spins cant when they lie along some of these directions. The projected form leaves out the energy of that canting, which can exceed the whole anisotropy, and reverse its sign.", "The finest k-mesh has 9,072 points. The directions' energies are summed on it by tetrahedra, which have no smearing but converge more slowly with the k-mesh. The density, the spin and orbital moments and the elements' shares have a Gaussian smearing of 0.1 eV. The PAW data and the cutoff, of 528 eV, are the defaults of the DFT code.", "The remaining notes are on the crystal's structure and ground state.", "The ground state leaves out spin–orbit coupling, which is strong on Ru, and can change or remove the moments, and with them the order and any gap."]}, "run_times": {"this_property": ["r²SCAN single point (10 atoms, 336 k-points, spin-polarised): 62 s on 8 vCPUs (Intel Xeon).", "NumPy and SciPy, dipolar sum over the spin density: 16 s on 8 vCPUs (Intel Xeon).", "r²SCAN single point with force-theorem magnetic anisotropy, continued from the converged state, 2 runs (10 atoms, 336 k-points, spin-polarised): 6.6 min (2,688-point k-mesh for the non-self-consistent bands) and 13 min (9,072-point k-mesh for the non-self-consistent bands) on 8 vCPUs (Intel Xeon).", "Together these used 2.8 vCPU-hours."]}}